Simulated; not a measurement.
{"formula": "Ag3NbS4", "space_group": "P-43m", "property": "point defect", "of": {"defect": "S vacancy"}, "method": {"name": "DD-RSH-CAM supercell at one k-point, with the atoms held where r²SCAN+rVV10 left them after a search in PBEsol, and corrected for its size", "program": "VASP 6.6.1, with our DFT code for the band gap and the permittivities, and pydefect 0.10.1 for the correction", "known_error": "Seven anion vacancies' levels were 0.2 eV from measured ones on average."}, "notes": ["Charges from +2 to −2 were calculated, in a supercell of 48 atoms whose images lie 10.4 Å apart. There, at one mean-value k-point, away from Γ, VASP relaxed eleven defect structures with PBEsol, and then, with r²SCAN+rVV10, the best at each charge that the defect held. A relaxation stops, often at its first step in the second functional, once it is predicted to gain under 4 meV more in the first or 8 meV in the second, and that gain is counted. One that runs out of steps may have up to 50 meV left. The size correction (after Kumagai and Oba) uses a static permittivity of 5.2.", "VASP then ran DD-RSH-CAM on four of the defect's structures and on the perfect cell, with the atoms held. Those are the states that were stable in r²SCAN or might become so, and the hybrid hasn't tested any other charge. The valence-band top is the perfect cell's highest level, moved by r²SCAN's step from its k-point to the true top, and the gap of 3.4 eV is DD-RSH-CAM's by our DFT code. DD-RSH-CAM's share of exact exchange falls from 100% at short range to 21% at long range, which is the inverse of the crystal's electronic permittivity, and is half way between at 0.4 Å. Where a band edge is made of d levels whose shell isn't full, DD-RSH-CAM's gap can be far too wide: by 1 to 3 eV in the monoxides from MnO to NiO (Liu et al., 2020, J. Phys.: Condens. Matter 32, 015502). In our tests it is 0.7 eV too wide in TiO₂, whose shell is empty, and in LiCoO₂, whose cobalt has no moment, it is 6.5 eV where HSE06 gives 4.2.", "The remaining notes are on the crystal's structure and ground state.", "r²SCAN+rVV10 puts Cu's and Ag's filled d levels too high, so such a compound's gap is typically 0.6 to 1.1 eV too narrow, and can close."], "caution": "Some of these results are doubtful; see the notes after them.", "structure": {"cell": {"a": 5.988}, "sites": [["Ag", "3c", 0, 0.5, 0.5], ["Nb", "1b", 0.5, 0.5, 0.5], ["S", "4e", 0.2741, 0.2741, 0.2741]], "relaxed_in": "r²SCAN+rVV10", "starting_structure": "a calculated one, made by putting other elements into a structure from the Materials Project or the Crystallography Open Database and relaxing it with the learned potential PET-OMat"}, "values": {"host_band_gap_eV": 3.39, "stable_charges": [1, 0, -1], "transition_levels": [{"charges": "+1/0", "above_valence_band_eV": 0.19, "below_conduction_band_eV": 3.2}, {"charges": "0/-1", "above_valence_band_eV": 3.02, "below_conduction_band_eV": 0.37}]}, "ground_state": {"method": "r²SCAN+rVV10", "program": "our DFT code", "energy_above_hull_meV_per_atom": 41, "magnetic_order": "none"}, "notes_on_the_results": {"notes": ["As the Fermi level rises through the gap, the defect's charge goes from +1 to 0, then −1. (+1/0) lies 0.19 eV above the valence-band top and 3.20 eV below the conduction-band bottom. (0/−1) lies 3.02 eV above the valence-band top and 0.37 eV below the conduction-band bottom.", "Counting from the valence-band top, the study from r²SCAN+rVV10's energies, in HSE06's gap of 2.6 eV, has (0/−1) at 2.31 eV. That puts (0/−1) 0.25 eV below HSE06's conduction-band bottom.", "At a charge of +1, with one unpaired electron and 81% of the atoms' spin on one Nb, its nearest Nb (at first 2.34 Å away) moves about 0.2 Å outwards, and its 3 nearest Ag (at first 2.52 Å away) move about 0.3 Å outwards. At a charge of 0, its nearest Nb (at first 2.34 Å away) moves about 0.2 Å outwards, and its 3 nearest Ag (at first 2.52 Å away) move about 0.75 Å inwards. At a charge of −1, with one unpaired electron and 69% of the atoms' spin on one Nb, its nearest Nb (at first 2.34 Å away) moves about 0.1 Å outwards, and its 3 nearest Ag (at first 2.52 Å away) move by 0.7 to 0.9 Å inwards.", "At a charge of −1, DD-RSH-CAM leaves a force of 0.8 eV/Å, net of any in the perfect cell, on an atom, so that state might gain up to some tenths of an eV by relaxing."]}, "run_times": {"this_property": ["Our DFT code, r²SCAN DFPT permittivity and Born charges with their ground state (8 atoms, 5×5×5 k-mesh, further k-points of its own for the field's response): 23 s on 4 vCPUs (AMD EPYC).", "Our DFT code, RPA@r²SCAN dielectric matrix at one q-point with its ground state (8 atoms, 4 k-points, 896 empty bands, 150 eV screening cutoff): 11 s on 16 vCPUs (AMD EPYC).", "Our DFT code, DD-RSH-CAM single point (8 atoms, 54 k-points): 20 s on 16 vCPUs (AMD EPYC).", "Our DFT code, DD-RSH-CAM's screened stand-in single point with band energies (8 atoms, 54 k-points, bands at 2 k-points): 60 s on 16 vCPUs (Intel Xeon).", "Our DFT code, r²SCAN single point, 2 runs (8 atoms): 8 s (54 k-points) and 12 s (256 k-points) on 4 vCPUs (AMD EPYC).", "Our DFT code, r²SCAN single point with band energies, 2 runs (8 atoms, 54 k-points): 11 s (bands at 19 k-points) and 13 s (bands at 13 k-points) on 4 vCPUs (AMD EPYC).", "Our DFT code, HSE06 single point with band energies (8 atoms, 54 k-points, bands at 2 k-points): 43 s on 16 vCPUs (AMD EPYC).", "Our DFT code, r²SCAN single point with band energies (8 atoms, 5×5×5 k-mesh, bands at 4 k-points): 6 s on 4 vCPUs (Intel Xeon).", "Our DFT code, r²SCAN DFPT Γ-point phonons, permittivity and Born charges with their ground state (8 atoms, 5×5×5 k-mesh, further k-points of its own for the field's response): 26 s on 16 vCPUs (AMD EPYC).", "pydefect, finite-size charge corrections, 16 runs: 2 to 3 s each on 4 vCPUs (AMD EPYC), summing to 38 s.", "Its runs, timed or not, include those on the perfect crystal, and the semilocal search for the defect's structures."]}}